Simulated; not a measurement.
{"material": "amorphous SiO₂/largely crystalline HfO₂ with an oxide layer of 75% Sr and 25% Nd", "family": "dipole layers between amorphous silica and largely crystalline hafnia", "design": {"dopant": "Nd", "codopant": "Sr", "share": 75}, "added_cations_1e14_per_cm2": {"Nd": 1.81, "Sr": 5.44}, "method": "Learned potentials made this structure. NEP89 quenched the two films, and PET-MAD relaxed them, and then, with every mass set to 25 u, melted the middle of the stack at 5000 K, held it at 3200 K for 4.5 ps, cooled it to 1400 K in 9 ps and then to 100 K, and relaxed it. r²SCAN in our DFT code at 500 eV (PAW, Γ point, dipole correction) then relaxed it for up to 12 steps, towards 0.12 eV/Å. Atoms tagged 0 stayed where the potentials put them, and those tagged 2 moved as one body. The undoped stacks' and crystalline oxides' values were calculated beforehand in our DFT code, with the same PAW files. A threshold shift is the vacuum step of a blank, which is the same stack with a layer of HfO₂, less this stack's. The learned potential is poor for open 4f shells, so it melted La in place of Nd, and only the DFT relaxation tells the two apart. There Nd is trivalent, with its 4f electrons held in the core, so their levels are left out of the gap.", "check_against_measurements": "This method missed its check: for six elements, differences between mean shifts were 0.32 V off, where 0.25 was allowed and predicting no change gives 0.44. That supports a large change's direction, and not its size. The other quantities are unchecked. No measured shift was compared for Nd. Measured with Sr alone, in other stacks: the most negative of five caps of unknown dose (Kirsch et al., Applied Physics Letters, 2008), whose shifts were 0.25 to 0.6 V in size (Sivasubramani et al., VLSI Symposium 2007).", "limits": "There is no silicon channel, gate metal or fixed charge, and the layer was put at the interface by hand. The potentials have no explicit long-range electrostatics. PET-MAD's energies favour large dipoles more than r²SCAN's do, so it probably exaggerates differences between layers. The slab's free faces can set its gap. The melt's height is fixed by an assumed volume for each oxide, which the added thickness mostly repeats.", "note": "This is one small glass. Its step scatters from glass to glass by 0.6 to 1.2 V, depending on the layer, so only the mean of many is a prediction. A state's shares are as our DFT code divides it among the atoms, and another division would give other shares.", "caution": "Some of these results are doubtful; see the notes after them.", "zero_of_the_shifts": "The blank only adds HfO₂ to HfO₂, which should shift nothing, yet its vacuum step lies 0.26 ± 0.05 V from that of the stack with no layer, for an unknown cause. So the zero of these shifts is unsure by about that much, and those from the blank were mostly more negative than the measured ones.", "threshold_shift_of_all_cells_V": {"mean": -0.955, "standard_error": 0.083, "cells": 128, "mean_from_the_stack_with_no_layer": -0.69}, "r2SCAN": {"vacuum_step_hafnia_less_silica_eV": -0.037, "slab_gap_eV": 3.87, "highest_filled_state_shares": {"O": 0.94, "Si": 0.0, "Hf": 0.05, "Nd": 0.0, "Sr": 0.01}, "lowest_empty_state_shares": {"O": 0.68, "Si": 0.15, "Hf": 0.03, "Nd": 0.03, "Sr": 0.1}, "threshold_shift_V": -1.054, "largest_force_left_eV_per_angstrom": 0.102, "dopants": {"Nd": {"effective_coordination_number": 4.85, "oxygen_bond_angstrom": 2.354, "share_of_its_oxygens_on_Si": 0.0, "share_of_its_oxygens_on_Hf": 0.78}, "Sr": {"effective_coordination_number": 5.22, "oxygen_bond_angstrom": 2.497, "share_of_its_oxygens_on_Si": 0.2, "share_of_its_oxygens_on_Hf": 0.7}}, "Si_O_Si_bridges": 47, "oxygens_on_one_Si": 2, "O_O_bonds": 0}, "structure_from_the_learned_potentials": {"cell_angstrom": [10.5, 10.5, 29.0], "elements": "O O O Si O O Si Si O O O O O O Si O O Si Si O O O Si O O Si Si Si Si O O O Si Si O O O O O O O O O Si O Si O O O O O O Si Si Si O Si O Si O Si O O Si O Si Si O O O O O O O Hf Hf O O O Hf O O O Hf O Hf Hf O O O O Hf O Hf O O Hf O Hf O Hf O O Hf O Hf O O O O O O Hf O O O O Hf Hf Hf O O O O O Hf O Hf O O O Hf Hf Hf O O Hf O Hf O O O O O O O Nd O O Sr Nd O O Sr O Sr O Sr O Sr Sr", "tags": "01010100010011000111100111110000001010000111001100110011100000001111001121211112211112222111111121111222212212222111221122211112121121122122112111111111111111111", "positions_angstrom": [[1.491, 1.993, 8.648], [2.125, 4.218, 10.004], [9.067, 2.102, 5.142], [5.127, 8.215, 11.783], [9.126, 8.83, 7.3], [2.524, 5.883, 12.031], [10.117, 4.784, 8.024], [3.852, 3.66, 6.311], [1.049, 8.034, 7.366], [3.846, 0.928, 12.711], [8.272, 7.332, 5.299], [5.706, 0.946, 7.869], [7.371, 2.174, 9.557], [0.346, 10.101, 8.988], [5.2, 6.271, 6.926], [8.322, 10.027, 5.104], [3.523, 3.583, 7.871], [0.737, 1.003, 9.711], [1.953, 4.418, 11.6], [0.374, 4.425, 12.021], [8.739, 8.912, 11.638], [2.605, 4.09, 5.399], [10.39, 8.672, 8.302], [1.659, 0.866, 11.052], [9.057, 6.89, 14.941], [8.431, 2.15, 10.776], [7.53, 9.977, 11.251], [9.585, 4.79, 11.151], [1.323, 4.971, 5.773], [8.034, 4.657, 5.496], [4.728, 7.453, 5.92], [4.507, 6.543, 8.373], [7.152, 0.854, 8.62], [3.943, 8.838, 6.216], [2.523, 7.58, 9.916], [4.949, 4.838, 6.221], [9.927, 4.74, 9.597], [9.481, 3.463, 7.32], [6.614, 1.457, 5.423], [8.233, 0.871, 7.401], [0.058, 4.29, 5.034], [7.354, 10.089, 9.636], [5.153, 4.094, 14.858], [3.881, 7.869, 9.044], [1.112, 4.947, 7.401], [1.286, 8.006, 5.754], [9.888, 1.772, 10.225], [3.684, 2.154, 10.172], [4.82, 10.1, 5.789], [6.773, 6.34, 7.187], [9.088, 6.289, 11.564], [9.984, 7.744, 9.57], [9.26, 3.594, 5.703], [5.319, 1.043, 6.279], [2.739, 2.977, 9.123], [3.52, 8.295, 12.241], [3.022, 1.673, 11.627], [9.29, 6.03, 7.384], [9.034, 8.709, 5.675], [0.013, 8.662, 5.026], [8.076, 6.075, 6.303], [2.578, 8.879, 5.365], [1.52, 6.485, 5.276], [8.101, 0.973, 5.778], [6.194, 9.502, 12.037], [2.332, 7.439, 11.534], [9.782, 7.74, 11.164], [0.762, 7.879, 11.892], [3.565, 8.89, 7.795], [4.25, 2.17, 5.883], [5.548, 1.651, 17.284], [7.954, 0.968, 11.807], [6.887, 5.444, 23.268], [0.584, 1.828, 18.12], [4.175, 5.681, 23.368], [4.604, 9.205, 19.752], [10.171, 4.171, 18.921], [2.802, 7.717, 15.601], [0.287, 6.668, 17.09], [4.292, 1.778, 23.407], [8.199, 0.329, 23.41], [3.259, 0.605, 19.405], [5.197, 3.644, 19.893], [9.53, 9.075, 19.655], [8.364, 2.341, 17.583], [6.957, 7.371, 22.582], [1.393, 3.637, 21.799], [5.254, 7.394, 23.801], [10.473, 3.561, 23.387], [8.875, 0.233, 18.95], [5.35, 10.015, 15.235], [1.511, 3.722, 18.034], [3.029, 8.725, 18.361], [1.702, 0.139, 18.23], [8.239, 1.468, 21.084], [2.362, 3.946, 20.017], [9.55, 9.152, 23.203], [2.527, 6.713, 20.35], [3.998, 5.358, 19.592], [5.854, 7.044, 12.591], [9.167, 2.256, 19.343], [8.016, 8.129, 23.974], [8.302, 6.254, 21.437], [9.165, 5.181, 22.962], [5.682, 2.028, 21.974], [6.354, 7.059, 17.932], [2.706, 2.188, 22.326], [4.885, 5.468, 21.553], [0.827, 10.152, 20.069], [2.321, 5.094, 22.805], [2.97, 0.07, 23.567], [8.474, 9.085, 21.493], [6.377, 3.95, 21.82], [8.423, 4.021, 15.135], [3.287, 9.45, 21.302], [7.881, 4.013, 20.204], [10.248, 6.841, 23.448], [4.165, 9.008, 23.037], [9.469, 5.389, 16.175], [4.085, 9.043, 16.349], [4.622, 3.728, 23.882], [5.483, 0.089, 23.528], [8.01, 3.368, 22.866], [5.809, 0.338, 19.933], [0.036, 7.216, 19.924], [9.002, 5.678, 19.611], [3.249, 2.848, 17.622], [9.376, 1.873, 22.744], [8.044, 5.611, 17.661], [0.197, 0.423, 23.355], [8.081, 7.765, 18.943], [4.628, 1.977, 18.934], [6.819, 0.188, 21.902], [1.559, 7.302, 18.561], [2.591, 0.011, 16.362], [2.868, 7.421, 23.263], [1.679, 0.292, 21.834], [5.654, 7.246, 16.002], [1.285, 6.899, 22.056], [5.79, 8.842, 21.634], [0.272, 2.0, 21.17], [0.006, 5.161, 21.396], [0.827, 8.868, 22.17], [5.565, 9.01, 17.873], [8.427, 3.654, 11.485], [5.005, 8.29, 10.144], [0.239, 8.515, 15.526], [2.581, 3.143, 12.351], [2.565, 5.606, 17.97], [7.114, 8.567, 14.369], [3.79, 5.615, 15.788], [0.642, 4.074, 16.21], [5.141, 5.405, 17.828], [6.906, 4.982, 13.474], [0.417, 9.063, 17.848], [9.818, 2.038, 15.698], [9.093, 10.039, 15.427], [6.621, 3.735, 16.862], [5.168, 7.179, 19.594], [7.296, 0.087, 17.2], [4.15, 1.662, 15.018]]}, "structure_after_r2SCAN": {"cell_angstrom": [10.5, 10.5, 29.0], "elements": "O O O Si O O Si Si O O O O O O Si O O Si Si O O O Si O O Si Si Si Si O O O Si Si O O O O O O O O O Si O Si O O O O O O Si Si Si O Si O Si O Si O O Si O Si Si O O O O O O O Hf Hf O O O Hf O O O Hf O Hf Hf O O O O Hf O Hf O O Hf O Hf O Hf O O Hf O Hf O O O O O O Hf O O O O Hf Hf Hf O O O O O Hf O Hf O O O Hf Hf Hf O O Hf O Hf O O O O O O O Nd O O Sr Nd O O Sr O Sr O Sr O Sr Sr", "tags": "01010100010011000111100111110000001010000111001100110011100000001111001121211112211112222111111121111222212212222111221122211112121121122122112111111111111111111", "positions_angstrom": [[1.491, 1.993, 8.648], [2.14, 4.222, 9.99], [9.067, 2.102, 5.142], [5.128, 8.238, 11.704], [9.126, 8.83, 7.3], [2.547, 5.843, 12.02], [10.117, 4.784, 8.024], [3.852, 3.66, 6.311], [1.049, 8.034, 7.366], [3.904, 0.832, 12.549], [8.272, 7.332, 5.299], [5.706, 0.946, 7.869], [7.355, 2.179, 9.546], [0.346, 10.103, 8.954], [5.2, 6.271, 6.926], [8.322, 10.027, 5.104], [3.523, 3.583, 7.871], [0.728, 0.996, 9.689], [1.965, 4.383, 11.591], [0.388, 4.404, 12.002], [8.773, 8.906, 11.606], [2.605, 4.09, 5.399], [10.39, 8.672, 8.302], [1.651, 0.839, 11.013], [9.07, 6.717, 14.581], [8.434, 2.141, 10.751], [7.562, 9.967, 11.234], [9.595, 4.779, 11.146], [1.323, 4.971, 5.773], [8.034, 4.657, 5.496], [4.728, 7.453, 5.92], [4.507, 6.543, 8.373], [7.152, 0.854, 8.62], [3.943, 8.838, 6.216], [2.524, 7.526, 9.907], [4.949, 4.838, 6.221], [9.955, 4.722, 9.59], [9.481, 3.463, 7.32], [6.614, 1.457, 5.423], [8.233, 0.871, 7.401], [0.058, 4.29, 5.034], [7.394, 10.089, 9.614], [5.001, 3.926, 14.562], [3.862, 7.868, 9.036], [1.112, 4.947, 7.401], [1.286, 8.006, 5.754], [9.879, 1.765, 10.176], [3.691, 2.142, 10.117], [4.82, 10.1, 5.789], [6.773, 6.34, 7.187], [9.092, 6.276, 11.51], [10.007, 7.737, 9.559], [9.26, 3.594, 5.703], [5.319, 1.043, 6.279], [2.73, 2.978, 9.113], [3.534, 8.285, 12.196], [3.035, 1.624, 11.553], [9.29, 6.03, 7.384], [9.034, 8.709, 5.675], [0.013, 8.662, 5.026], [8.076, 6.075, 6.303], [2.578, 8.879, 5.365], [1.52, 6.485, 5.276], [8.101, 0.973, 5.778], [6.217, 9.493, 11.983], [2.35, 7.401, 11.534], [9.8, 7.719, 11.156], [0.778, 7.833, 11.881], [3.565, 8.89, 7.795], [4.25, 2.17, 5.883], [5.463, 1.49, 16.968], [7.982, 0.959, 11.785], [6.741, 5.27, 22.904], [0.473, 1.643, 17.745], [4.029, 5.507, 23.004], [4.47, 9.029, 19.398], [10.063, 4.005, 18.539], [2.627, 7.505, 15.196], [0.159, 6.46, 16.795], [4.146, 1.604, 23.043], [8.053, 0.155, 23.046], [3.152, 0.403, 19.005], [5.067, 3.461, 19.552], [9.4, 8.898, 19.32], [8.267, 2.162, 17.228], [6.811, 7.197, 22.218], [1.247, 3.463, 21.435], [5.108, 7.22, 23.437], [10.327, 3.387, 23.023], [8.784, 0.065, 18.611], [5.233, 9.809, 14.923], [1.393, 3.533, 17.67], [2.907, 8.52, 17.988], [1.575, -0.052, 17.865], [8.09, 1.298, 20.722], [2.235, 3.756, 19.648], [9.404, 8.977, 22.839], [2.4, 6.52, 20.001], [3.876, 5.167, 19.256], [5.859, 6.999, 12.373], [9.055, 2.084, 19.002], [7.87, 7.955, 23.61], [8.156, 6.08, 21.073], [9.02, 5.007, 22.598], [5.536, 1.854, 21.61], [6.225, 6.889, 17.612], [2.56, 2.013, 21.962], [4.74, 5.294, 21.189], [0.718, 9.984, 19.7], [2.175, 4.919, 22.441], [2.824, -0.104, 23.203], [8.328, 8.91, 21.129], [6.231, 3.775, 21.456], [8.294, 3.861, 14.774], [3.144, 9.279, 20.934], [7.767, 3.834, 19.82], [10.103, 6.667, 23.084], [4.019, 8.834, 22.673], [9.389, 5.202, 15.82], [3.943, 8.819, 15.972], [4.477, 3.554, 23.518], [5.337, -0.086, 23.164], [7.864, 3.194, 22.502], [5.681, 0.165, 19.561], [-0.091, 7.047, 19.602], [8.894, 5.492, 19.257], [3.141, 2.662, 17.247], [9.231, 1.699, 22.38], [7.933, 5.464, 17.286], [0.052, 0.249, 22.991], [7.954, 7.633, 18.564], [4.513, 1.792, 18.596], [6.673, 0.014, 21.538], [1.437, 7.115, 18.24], [2.442, -0.216, 15.989], [2.722, 7.247, 22.899], [1.533, 0.117, 21.47], [5.489, 7.037, 15.676], [1.139, 6.724, 21.692], [5.644, 8.668, 21.27], [0.12, 1.837, 20.789], [-0.146, 4.974, 21.018], [0.681, 8.693, 21.806], [5.43, 8.824, 17.515], [8.44, 3.64, 11.44], [4.98, 8.387, 10.076], [0.181, 8.288, 15.267], [2.579, 3.078, 12.3], [2.443, 5.42, 17.622], [7.12, 8.382, 14.201], [3.694, 5.445, 15.571], [0.548, 3.896, 15.836], [5.03, 5.21, 17.508], [6.691, 4.818, 13.206], [0.3, 8.86, 17.518], [9.692, 1.815, 15.352], [9.0, 9.837, 15.115], [6.538, 3.571, 16.542], [5.042, 7.001, 19.253], [7.177, -0.091, 16.915], [4.054, 1.528, 14.866]]}, "notes_on_the_results": {"known_limit": "Where our DFT code holds a lanthanide's 4f shell in the core, it uses pslibrary's PAW files with an added f projector. That projector was set by agreement with VASP, so a repeat in VASP isn't wholly independent. "}, "run_times": ["melt and quench of 2 cells with the learned potential PET-MAD, 64 runs (161 atoms): 1,930 to 5,712 s each on 4 vCPUs (AMD EPYC, Intel Xeon).", "r²SCAN relaxation in our DFT code, 128 runs (161 atoms): 146 to 1,354 s each on 16 vCPUs (AMD EPYC, Intel Xeon).", "HSE06 single point in our DFT code, 4 runs (161 atoms): 535 to 1,103 s each on 16 vCPUs (AMD EPYC, Intel Xeon)."]}